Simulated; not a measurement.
{"formula": "InTe", "space_group": "R-3m", "property": "point defect", "of": {"defect": "In vacancy"}, "method": {"name": "r²SCAN+rVV10 supercell at one k-point, searched from several starting structures in PBEsol, corrected for its size, and set against HSE06's band edges", "program": "VASP 6.6.1, with our DFT code for the band edges and the permittivity, and pydefect 0.10.1 for the correction"}, "notes": ["Charges from +3 to −3 were calculated, in a supercell of 48 atoms whose images lie 12.7 Å apart. There, at one mean-value k-point, away from Γ, VASP relaxed 21 defect structures with PBEsol, and then, with r²SCAN+rVV10, the best at each charge that the defect held. A relaxation stops, often at its first step in the second functional, once it is predicted to gain under 4 meV more in the first or 8 meV in the second, and that gain is counted. One that runs out of steps may have up to 50 meV left. The size correction (after Kumagai and Oba) uses a static permittivity of 8.7 to 11.7 by axis.", "Two or more of the vacancy's holes can bond the anions around it in many ways, and the search began from few of those. In our tests on cations' vacancies a wider one lowered some states by over 1 eV, and changed the stable charges of 25 of 38, mostly by adding a positive one low in the gap. So at the charges that hold that many holes the energy may be too high, and a stable charge or a level may be missing or wrong.", "The remaining notes are on the crystal's structure and ground state.", "Without spin–orbit coupling, a narrow gap in r²SCAN+rVV10 of a compound of Sb, Te, Hg or Tl can be too wide as well as too narrow."], "caution": "Some of these results are doubtful; see the notes after them.", "structure": {"cell": {"a": 4.317, "c": 26.71}, "sites": [["In", "6c", 0, 0, 0.052], ["Te", "6c", 0, 0, 0.2298]], "relaxed_in": "r²SCAN+rVV10", "starting_structure": "a calculated one from the Alexandria database"}, "values": {"host_band_gap_eV": 0.96, "stable_charges": [0, -1], "further_charges_may_be_stable": true, "transition_levels": [{"charges": "0/-1", "above_valence_band_eV": 0.03, "below_conduction_band_eV": 0.93, "kind": "shallow acceptor"}], "formation_energy_with_fermi_level_at_valence_band_top_eV": {"0": 1.03, "-1": 1.06, "-2": 2.18, "-3": 3.37}, "formation_energy_with_fermi_level_in_mid_gap_eV": 0.58, "growth_for_these_energies": {"favours_the_defect": "most", "chemical_potentials_from_elements_at_0_K_eV": {"In": -0.5}, "in_equilibrium_with": ["solid In₇Te₁₀ from the Materials Project"]}, "opposite_growth": {"chemical_potentials_from_elements_at_0_K_eV": {"In": -0.03}, "in_equilibrium_with": ["solid In₄Te₃ from the Materials Project"], "adds_to_formation_energy_eV": 0.47}}, "ground_state": {"method": "r²SCAN+rVV10", "program": "our DFT code", "energy_above_hull_meV_per_atom": 0, "magnetic_order": "none"}, "notes_on_the_results": {"notes": ["Aligned by the mean electrostatic potential, HSE06's valence-band top lies 0.15 eV below r²SCAN+rVV10's, and its conduction-band bottom 0.21 eV above r²SCAN+rVV10's, whose gap is 0.59 eV with the supercell's settings. These values leave out spin–orbit coupling, which narrows the ground state's gap by 0.10 eV. Unless it is said below, a deep level stays put while those edges move, so its depth changes by that edge's shift.", "The level (0/−1) is shallow: no deeper state of its hole was found by a search that began in PBEsol, and a hydrogen-like model with a calculated band mass of 0.23 free-electron masses binds it by roughly 0.028 eV.", "At a charge of −1, one In atom nearby moves 1.4 Å, to lie between two empty sites, and then has 6 Te at 3.12 to 3.15 Å.", "The size correction reaches 2.0 eV, so the energy at a charge of −3 is less sure. Only the nearest neighbours are listed, so longer bonds may be left out."], "on_the_method": {"known_error": "This sort of defect wasn't checked systematically, but donors' levels deeper than 0.1 eV were 0.4 eV from measured ones on average, and anion vacancies' 0.6 eV; formation energies were 0.5 eV off for Schottky and Frenkel pairs, nearly all in halides, and a like calculation of neutral oxygen vacancies was 0.8 eV off."}}, "run_times": {"this_property": ["Our DFT code, r²SCAN single point, 2 runs (4 atoms): 5 s (81 k-points) and 7 s (338 k-points) on 4 vCPUs (AMD EPYC).", "Our DFT code, r²SCAN single point with band energies, 2 runs (4 atoms, 196 k-points): 7 s (bands at 9 k-points) and 9 s (bands at 88 k-points) on 4 vCPUs (AMD EPYC).", "Our DFT code, HSE06 single point with band energies (4 atoms, 100 k-points, bands at 2 k-points): 6.8 min on 16 vCPUs (AMD EPYC).", "Our DFT code, r²SCAN single point with band energies (4 atoms, 196 k-points, bands at 4 k-points): 7 s on 4 vCPUs (AMD EPYC).", "Our DFT code, r²SCAN DFPT Γ-point phonons, permittivity and Born charges with their ground state (4 atoms, 338 k-points, further k-points of its own for the field's response): 43 s on 16 vCPUs (AMD EPYC).", "pydefect, finite-size charge corrections, 23 runs: 2 to 4 s each on 4 vCPUs, summing to 66 s.", "Its runs, timed or not, include those on the perfect crystal, and any on an element, but not those behind its hull of competing phases."]}}